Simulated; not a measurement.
{"formula": "CaC4O4", "space_group": "I4_1/amd", "property": "band gap under pressure", "method": {"name": "r²SCAN, from cells of slightly less and more volume with the shape and atoms relaxed, at 0 K", "program": "dft", "known_error": "In our tests of r²SCAN on nine mostly stiff crystals without moments, the gap's dE/d ln V was on average 1.0 eV from the measured one and its dE/dP 7 meV per GPa, though a soft crystal's error per GPa can be many times that."}, "notes": ["The remaining notes are on the crystal's structure and ground state.", "The gap in r²SCAN is typically 20 to 30% too narrow, by our tests."], "structure": {"origin_choice": 2, "cell": {"a": 6.9, "c": 10.211}, "sites": [["Ca", "4a", 0, 0.75, 0.125], ["C", "8e", 0, 0.25, 0.1749], ["C", "8e", 0, 0.25, 0.3159], ["O", "16h", 0, 0.0901, 0.1162]], "relaxed_in": "r²SCAN", "starting_structure": "a calculated one from the Materials Project"}, "values": {"gap_slope_with_pressure_meV_per_GPa": -21.5, "gap_slope_with_log_volume_eV": 1.4, "least_direct_gap_slope_with_log_volume_eV": 1.3, "hydrostatic_bulk_modulus_GPa": 65.0}, "ground_state": {"method": "r²SCAN", "program": "dft", "energy_above_hull_meV_per_atom": 352, "band_gap_eV": 4.29, "magnetic_order": "none"}, "notes_on_the_results": {"notes": ["With 2% less and more volume (steps of 0.02 in ln V), and the shape and atoms relaxed, the pressure changes by +1.38 and −1.22 GPa, which is a bulk modulus of 65.0 GPa. Each 1% of volume changes a by 0.42% and c by 0.15%.", "The r²SCAN gap changes by −29 meV when squeezed and by +27 meV when stretched, so dE/d ln V is 1.40 eV and dE/dP is −21.5 meV per GPa.", "The least direct gap changes by −27 meV when squeezed and by +25 meV when stretched, so its dE/d ln V is 1.30 eV and its dE/dP is −20.0 meV per GPa."]}, "run_times": {"this_property": ["r²SCAN relaxation in a fixed cell, 5 runs (18 atoms, 200 k-points): from 9 s (2 steps) to 17 s (5 steps) on 16 vCPUs (AMD EPYC), summing to 57 s.", "r²SCAN single point with band energies, 3 runs (18 atoms, 75 k-points, bands at 33 k-points): 12 to 13 s each on 4 vCPUs (AMD EPYC), summing to 37 s.", "Together these used 18 vCPU-minutes."]}}